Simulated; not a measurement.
{"series": "CH3CHO* → CH3CO* + H*, on the clean faces of conductors", "what_changes": "the face", "about": "These values are gathered from the members' own records, and the series may have further members that aren't given here. A pair of members is compared in the methods that have both. The methods disagree on it if two put it in opposite orders, each by more than any stated margin, and it's otherwise too close to tell if one is within that margin. Signs are counted likewise. A percentage is null where the mean size is within the margin. Agreement between methods doesn't show that they're right.", "quantities": [{"quantity": "the reaction's energy, in eV", "methods_and_checks": ["Plane-wave PAW DFT. rev-vdW-DF2 made the structures and vibrations, from starts that learned potentials proposed, and r²SCAN+rVV10, optB88-vdW and RPBE are single points on those structures. optB88-vdW is close kin to rev-vdW-DF2, so their agreement shows little, and RPBE has no dispersion, so it binds large fragments too weakly. A star marks what is adsorbed. Each fragment is alone in its cell on a clean face, where a film that grows is crowded and rough. Energies are electronic, with no zero-point energy unless they say so. Against 9 binding energies of H, O and small molecules on Ru, Rh and Ir, derived from measurements, the mean absolute error was 0.33 eV (29% of the mean size) in rev-vdW-DF2, 0.49 (43%) in r²SCAN+rVV10, 0.33 (29%) in optB88-vdW and 0.29 (25%) in RPBE. In rev-vdW-DF2, all of them were too strong. RPBE's error is mostly that of NH₃ and two alkanes, which it binds too weakly or not at all. In rev-vdW-DF2, 7 differences between them of over 0.2 eV (0.61 on average) were 25% off, and 100% had the right sign. So rev-vdW-DF2 missed our pass mark (0.2 eV and 25%, with differences under 50% off and 85% right in sign). Trends between faces are barely tested. No measured case had a halogen, a precursor or a large ligand, or was on Mo or a compound."], "members": [{"member": "CoAl(110)", "rev-vdW-DF2": -0.59, "r²SCAN+rVV10": -0.6, "optB88-vdW": -0.59, "RPBE": -0.59}, {"member": "CoSi₂(110)", "rev-vdW-DF2": 0.38, "r²SCAN+rVV10": 0.27, "optB88-vdW": 0.47, "RPBE": 0.41}, {"member": "CoSi₂(111)", "rev-vdW-DF2": -0.21, "r²SCAN+rVV10": -0.36, "optB88-vdW": -0.09, "RPBE": -0.28}, {"member": "CsCl-type RuSi(110)", "rev-vdW-DF2": -0.16, "r²SCAN+rVV10": -0.18, "optB88-vdW": 0.0, "RPBE": -0.1}, {"member": "Cu(111)", "rev-vdW-DF2": 0.23, "r²SCAN+rVV10": 0.03, "optB88-vdW": 0.29, "RPBE": 0.53}, {"member": "Ir(100)", "rev-vdW-DF2": -1.01, "r²SCAN+rVV10": -1.19, "optB88-vdW": -0.92, "RPBE": -0.84}, {"member": "Ir(111)", "rev-vdW-DF2": -0.84, "r²SCAN+rVV10": -0.93, "optB88-vdW": -0.82, "RPBE": -0.96}, {"member": "Ir(211)", "rev-vdW-DF2": -0.81, "r²SCAN+rVV10": -0.93, "optB88-vdW": -0.77, "RPBE": -0.88}, {"member": "IrSi(011)", "rev-vdW-DF2": -0.11, "r²SCAN+rVV10": -0.23, "optB88-vdW": -0.02, "RPBE": -0.09}, {"member": "Mo(110)", "rev-vdW-DF2": -0.57, "r²SCAN+rVV10": -0.6, "optB88-vdW": -0.55, "RPBE": -0.52}, {"member": "NiAl(100)", "rev-vdW-DF2": -0.29, "r²SCAN+rVV10": -0.27, "optB88-vdW": -0.35}, {"member": "NiSi(111)", "rev-vdW-DF2": -0.13, "r²SCAN+rVV10": -0.25, "optB88-vdW": -0.11, "RPBE": -0.05}, {"member": "Pt(111)", "rev-vdW-DF2": -0.87, "r²SCAN+rVV10": -0.94, "optB88-vdW": -0.81, "RPBE": -0.99}, {"member": "Rh(111)", "rev-vdW-DF2": -0.64, "r²SCAN+rVV10": -0.7, "optB88-vdW": -0.59, "RPBE": -0.76}, {"member": "RhAl(110)", "rev-vdW-DF2": -0.46, "r²SCAN+rVV10": -0.54, "optB88-vdW": -0.39, "RPBE": -0.58}, {"member": "Ru(0001)", "rev-vdW-DF2": -0.56, "r²SCAN+rVV10": -0.62, "optB88-vdW": -0.51, "RPBE": -0.68}, {"member": "Ru(10-15)", "rev-vdW-DF2": -0.31, "r²SCAN+rVV10": -0.32, "optB88-vdW": -0.3, "RPBE": -0.23}, {"member": "RuAl(100)", "rev-vdW-DF2": 0.38, "r²SCAN+rVV10": 0.44, "optB88-vdW": 0.36, "RPBE": 0.26}, {"member": "RuAl(110)", "rev-vdW-DF2": -0.6, "r²SCAN+rVV10": -0.7, "optB88-vdW": -0.59, "RPBE": -0.59}, {"member": "W(110)", "rev-vdW-DF2": -0.69, "r²SCAN+rVV10": -0.77, "optB88-vdW": -0.66, "RPBE": -0.66}, {"member": "δ-Ni₂Si(100)", "rev-vdW-DF2": -0.23, "r²SCAN+rVV10": -0.34, "optB88-vdW": -0.14, "RPBE": -0.09}, {"member": "η₂-CuAl(001)", "rev-vdW-DF2": 0.47, "r²SCAN+rVV10": 0.46, "optB88-vdW": 0.44, "RPBE": 0.42}]}, {"quantity": "the barrier, as the rise from the reactants to the highest of them, the top and the products, in eV", "methods_and_checks": ["Plane-wave PAW DFT. rev-vdW-DF2 made the structures and vibrations, from starts that learned potentials proposed, and r²SCAN+rVV10, optB88-vdW and RPBE are single points on those structures. optB88-vdW is close kin to rev-vdW-DF2, so their agreement shows little, and RPBE has no dispersion, so it binds large fragments too weakly. A star marks what is adsorbed. Each fragment is alone in its cell on a clean face, where a film that grows is crowded and rough. Energies are electronic, with no zero-point energy unless they say so. Against 15 barriers of small molecules on Ru, Rh, Ir and NiAl, derived from measurements (three are those of functionals that match molecular beams, one of them RPBE), the mean absolute error was 0.41 eV (46% of the mean size) in rev-vdW-DF2, 0.50 (55%) in r²SCAN+rVV10, 0.35 (39%) in optB88-vdW and 0.16 (18%) in RPBE. On average rev-vdW-DF2 put the 7 from the gas 0.56 eV (77%) too low, the 5 splittings on the surface 0.29 eV (31%) too low and the 3 recombinations 0.28 eV (22%) too high. In rev-vdW-DF2, 29 differences between them of over 0.2 eV (0.87 on average) were 58% off, and 86% had the right sign. So rev-vdW-DF2 missed our pass mark (0.2 eV and 25%, with differences under 50% off and 85% right in sign). RPBE met it. Trends between faces are barely tested. No measured case had a halogen, a precursor or a large ligand, or was on Mo or a silicide."]}]}